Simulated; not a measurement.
{"formula": "SnP2S6", "space_group": "R3", "property": "relaxed structure and ground state", "method": {"name": "r²SCAN0", "program": "dft", "in_general": "The crystal is relaxed with density functional theory in a plane-wave PAW code, using r²SCAN0, a hybrid of r²SCAN with a quarter of exact exchange, with spin. DFT starts from a learned potential's guess (PET-MAD or PET-OMat) where that lies near the starting structure, and from the starting structure too where the guess goes far. A few collinear magnetic orders are tried wherever a moment survives, and the relaxation keeps the starting symmetry unless such an order lowers it. All this is at 0 K, for perfectly ordered crystals, without zero-point energy, spin–orbit coupling, a Hubbard U or long-range dispersion forces. Here r²SCAN relaxes each crystal first and searches its magnetic orders. r²SCAN0 then relaxes it again on a coarser k-mesh, and its energy is corrected to the usual mesh by the change that r²SCAN shows between the two. In HSE06, where we tested it, that leaves an error of about 2 meV per atom in an insulator, and up to 20 in a metal. Where both functionals give a crystal no moments and a gap of over 0.15 eV, and r²SCAN shows that the coarser mesh displaces its structure, that is corrected in the same way.", "caveats": ["Here k is in the reciprocal axes of the conventional cell. r²SCAN0 is meant for wide gaps. In our tests, those that it put under 5 eV were 0.8 eV too wide on average."]}, "values": {"volume_Å3_per_atom": 23.72, "density_g_per_cm3": 2.9, "formation_energy_eV_per_atom": -0.376, "band_gap_eV": 3.17, "least_direct_gap_eV": 3.42, "magnetic_order": "none"}, "structure": {"cell": {"a": 6.029, "c": 20.339}, "sites": [["Sn", "3a", 0, 0, 0], ["P", "3a", 0, 0, 0.279], ["P", "3a", 0, 0, 0.3871], ["S", "9b", 0.0188, 0.3379, 0.0807], ["S", "9b", 0.0193, 0.6824, 0.9189]], "relaxed_in": "r²SCAN0", "starting_structure": "a calculated one from the Materials Project", "before_relaxation": {"space_group": "R3", "cell": {"a": 6.059, "c": 20.255}, "sites": [["Sn", "3a", 0, 0, 0], ["P", "3a", 0, 0, 0.2782], ["P", "3a", 0, 0, 0.3877], ["S", "9b", 0.0183, 0.3397, 0.0816], ["S", "9b", 0.0191, 0.6808, 0.9179]]}}, "notes_on_the_results": {"notes": ["Relaxed SnP₂S₆: space group R3, 9 atoms in the primitive cell, 23.72 Å³ per atom, 2.90 g/cm³", "Neighbours: Sn has 6 S at 2.57 Å [SnS₆ octahedron, angles 83 to 100°]. P1 has 3 S at 2.02 Å and 1 P at 2.20 Å. P2 has 3 S at 2.02 Å and 1 P at 2.20 Å. S1 has 1 P at 2.02 Å and 1 Sn at 2.57 Å (P–S–Sn 105°). S2 has 1 P at 2.02 Å and 1 Sn at 2.57 Å (P–S–Sn 105°).", "The strongest bonds, judged by their lengths, form layers, and the shortest contact between those is S–S at 4.00 Å.", "Formation energy: −0.376 eV per atom, from grey Sn (space group Fd-3m), black P (space group Cmce; measured enthalpies usually start from red P or else from white P, which lies higher) and orthorhombic S₈ (space group Fddd).", "Magnetism: no moments.", "r²SCAN had relaxed the crystal to 23.98 Å³ per atom.", "Band gap (r²SCAN0): 3.17 eV, indirect, from a point near k = (0.32, 0.34, 0.59) to Γ. The least direct gap is 3.42 eV, at a point near k = (0.66, −0.34, 0.11). On this structure r²SCAN's gap is 1.69 eV, and its least direct gap is 1.88 eV. Here k is in the reciprocal axes of the conventional cell. r²SCAN0 is meant for wide gaps. In our tests, those that it put under 5 eV were 0.8 eV too wide on average."]}, "run_times": {"this_calculation": ["r²SCAN single point, 3 runs (9 atoms): from 3 s (25 k-points) to 8 s (50 k-points, spin-polarised) on 4 vCPUs, summing to 18 s.", "r²SCAN relaxation (9 atoms, 50 k-points, 8 steps): 22 s on 4 vCPUs (Intel Xeon).", "r²SCAN relaxation (9 atoms, 196 k-points, 2 steps): 10 s on 16 vCPUs (Intel Xeon).", "r²SCAN0 relaxation (9 atoms, 25 k-points, 7 steps): 16 s on 16 vCPUs (AMD EPYC).", "r²SCAN single point with band energies, 3 runs (9 atoms, 50 k-points): from 5 s (bands at 30 k-points) to 8 s (bands at 64 k-points) on 4 vCPUs (AMD EPYC), summing to 20 s.", "r²SCAN0 single point with band energies (9 atoms, 50 k-points, bands at 5 k-points): 34 s on 16 vCPUs (Intel Xeon).", "Together these used 20 vCPU-minutes."]}}